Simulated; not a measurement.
{"material": "amorphous SiO₂/largely crystalline HfO₂ with an oxide layer of 50% Be and 50% Mg, at 10.9×10¹⁴ cations/cm²", "family": "thinner and thicker dipole layers between amorphous silica and largely crystalline hafnia", "design": {"dopant": "Be", "codopant": "Mg", "share": 50, "cations": 12}, "added_cations_1e14_per_cm2": {"Be": 5.44, "Mg": 5.44}, "method": "Learned potentials made this structure. NEP89 quenched the two films, and PET-MAD relaxed them, and then, with every mass set to 25 u, melted the middle of the stack at 5000 K, held it at 3200 K for 4.5 ps, cooled it to 1400 K in 9 ps and then to 100 K, and relaxed it. r²SCAN at 500 eV (PAW, Γ point, dipole correction) then relaxed it for up to 12 steps, towards 0.12 eV/Å. Atoms tagged 0 stayed where the potentials put them, and those tagged 2 moved as one body. The undoped stacks' and crystalline oxides' values were calculated beforehand in the DFT code, with the same PAW files. A threshold shift is the vacuum step of a blank, which is the same stack with a layer of HfO₂, less this stack's. The blank's layer has as many cations as this one. What HSE06 adds to the blank is taken from a blank with eight. No cell was tested for whether bonds still join the silica to the hafnia.", "check_against_measurements": "At this dose the method failed its check. With La, Al and Y, mean shifts from the blank were 0.37 V off, where predicting no shift gives 0.29, though the three came out in the measured order. From the stack with no layer, which wasn't the check's zero, they were 0.20 V off. The measured values were interpolated or scaled from other doses, and the other elements and quantities are unchecked at this one. No measured shift was compared for Be. Measured with Mg alone, in other stacks: −0.2 V (Ritzenthaler et al., ICICDT 2015) and −0.5 V (Sato et al., VLSI Symposium 2008), both at unknown doses.", "limits": "There is no silicon channel, gate metal or fixed charge, and the layer was put at the interface by hand. The potentials have no explicit long-range electrostatics. PET-MAD's energies favour large dipoles more than r²SCAN's do, so it probably exaggerates differences between layers. The slab's free faces can set its gap. The melt's height is fixed by an assumed volume for each oxide, which the added thickness mostly repeats.", "note": "This is one small glass. Its step scatters from glass to glass by 0.6 to 1.2 V, depending on the layer, so only the mean of many is a prediction. A state's shares are as the DFT code divides it among the atoms, and another division would give other shares.", "zero_of_the_shifts": "The blank only adds HfO₂ to HfO₂, which should shift nothing, yet its vacuum step lies 0.41 ± 0.05 V from that of the stack with no layer, for an unknown cause. So the zero of these shifts is unsure by about that much, and those from the blank were mostly more negative than the measured ones. This layer's mean shift is negative from the blank and positive from the stack with no layer, so the calculation doesn't show which way it moves a threshold.", "threshold_shift_of_all_cells_V": {"mean": -0.399, "standard_error": 0.084, "cells": 128, "mean_from_the_stack_with_no_layer": 0.011}, "r2SCAN": {"vacuum_step_hafnia_less_silica_eV": -1.513, "slab_gap_eV": 3.731, "highest_filled_state_shares": {"Si": 0.04, "O": 0.94, "Hf": 0.0, "Mg": 0.02, "Be": 0.0}, "lowest_empty_state_shares": {"Si": 0.0, "O": 0.38, "Hf": 0.61, "Mg": 0.0, "Be": 0.01}, "threshold_shift_V": 0.149, "largest_force_left_eV_per_angstrom": 0.065, "dopants": {"Be": {"effective_coordination_number": 3.66, "oxygen_bond_angstrom": 1.62, "share_of_its_oxygens_on_Si": 0.41, "share_of_its_oxygens_on_Hf": 0.73}, "Mg": {"effective_coordination_number": 4.2, "oxygen_bond_angstrom": 2.027, "share_of_its_oxygens_on_Si": 0.48, "share_of_its_oxygens_on_Hf": 0.67}}, "Si_O_Si_bridges": 40, "oxygens_on_one_Si": 16, "O_O_bonds": 0}, "structure_from_the_learned_potentials": {"cell_angstrom": [10.5, 10.5, 29.0], "elements": "Si O O O O Si Si O O O Si O Si O O Si Si O Si Si O O O O O O O Si O O Si O O O O O O O Si O Si Si O O Si O Si O O O O Si O O O O Si O O O Si O O Si O O Si O O Si Si Si O O O O Hf O O Hf Hf O O O O O Hf O O O O O Hf O O O Hf O O O O O O Hf O O Hf Hf Hf O O O O O Hf O O Hf Hf Hf O O Hf O O Hf O O O O Hf Hf O O Hf O Hf O Hf Hf O Hf Hf O O O Mg O Be O Be O O Be Mg Be Mg O Be Mg O O Be Mg O O Mg O", "tags": "111110100100100011010101010011010011110010011010100100100001111001011011112111211211121112121122212211112122121221111112222221212122112222122222111111111111111111111111", "positions_angstrom": [[8.287, 0.581, 12.483], [7.276, 7.776, 13.499], [2.651, 8.466, 10.109], [0.534, 7.214, 16.553], [6.52, 2.891, 13.764], [1.683, 9.349, 6.204], [9.23, 6.746, 9.943], [3.358, 4.165, 8.8], [4.925, 0.256, 5.962], [8.547, 7.773, 11.01], [9.61, 0.079, 6.389], [5.833, 0.377, 8.429], [2.977, 0.852, 12.85], [0.012, 7.313, 9.081], [5.95, 8.423, 5.633], [5.747, 9.278, 8.699], [8.49, 2.458, 10.279], [3.063, 10.49, 11.525], [7.364, 8.308, 6.477], [5.751, 1.463, 13.807], [2.105, 6.207, 8.048], [0.295, 4.181, 12.814], [8.967, 1.576, 6.211], [4.762, 8.44, 14.866], [4.511, 8.769, 7.753], [5.365, 8.652, 10.152], [7.072, 8.589, 8.06], [4.584, 9.181, 6.159], [7.362, 3.328, 11.13], [2.209, 1.54, 15.372], [1.116, 0.447, 8.51], [3.04, 10.087, 13.967], [8.209, 4.13, 6.901], [3.106, 8.949, 5.481], [6.631, 5.962, 17.477], [0.618, 9.651, 14.787], [8.38, 0.977, 10.943], [4.358, 1.76, 12.969], [8.014, 2.541, 7.133], [8.266, 6.064, 8.801], [7.834, 5.261, 16.635], [0.682, 6.831, 7.676], [0.907, 7.991, 6.598], [1.077, 8.936, 12.218], [4.033, 7.86, 10.686], [1.533, 2.036, 8.495], [8.642, 8.038, 12.64], [8.243, 2.182, 8.705], [1.667, 4.836, 10.547], [2.145, 10.183, 7.516], [6.48, 2.259, 6.725], [1.841, 9.553, 10.999], [10.131, 0.107, 7.946], [10.202, 5.732, 7.02], [5.381, 0.674, 15.137], [7.892, 6.78, 6.308], [8.597, 5.654, 7.251], [3.987, 2.076, 7.535], [8.492, 9.428, 6.069], [9.732, 5.599, 10.952], [0.222, 4.361, 11.198], [3.854, 6.314, 10.17], [9.977, 3.092, 10.5], [5.31, 1.259, 7.166], [0.48, 10.253, 5.51], [3.572, 2.11, 10.16], [3.064, 2.584, 8.733], [0.952, 10.438, 10.017], [4.079, 8.01, 12.324], [2.675, 5.5, 9.368], [3.554, 8.474, 13.782], [6.718, 4.001, 12.481], [1.844, 1.989, 12.856], [10.112, 2.357, 15.781], [2.007, 9.229, 21.705], [6.7, 0.386, 12.984], [9.647, 0.412, 15.126], [2.403, 9.91, 16.773], [9.006, 9.229, 21.703], [5.292, 7.228, 16.502], [0.719, 8.942, 17.55], [3.758, 8.902, 23.518], [5.697, 5.944, 14.967], [4.774, 3.062, 16.175], [0.868, 10.289, 19.628], [2.003, 1.256, 21.503], [1.192, 3.139, 14.465], [1.455, 5.13, 17.491], [3.654, 5.105, 19.884], [5.506, 3.977, 21.704], [7.889, 1.472, 18.14], [9.007, 3.981, 21.707], [5.601, 5.469, 19.3], [4.93, 7.361, 18.766], [3.756, 1.21, 23.458], [0.255, 6.462, 23.468], [3.758, 10.342, 21.987], [0.267, 5.502, 19.907], [7.257, 6.461, 23.463], [2.008, 3.98, 21.702], [8.012, 10.008, 15.678], [7.03, 10.066, 19.723], [3.534, 9.93, 19.941], [5.268, 9.317, 19.109], [0.259, 3.651, 23.517], [9.261, 8.34, 18.419], [5.506, 7.756, 23.093], [0.256, 10.344, 21.988], [3.844, 1.344, 16.716], [7.255, 3.651, 23.519], [10.454, 2.71, 18.99], [0.256, 8.904, 23.517], [9.004, 1.257, 21.507], [2.8, 2.097, 18.221], [1.992, 6.016, 19.197], [7.423, 3.68, 16.549], [9.926, 7.368, 13.394], [9.192, 2.786, 17.518], [2.054, 6.056, 15.616], [9.006, 7.757, 23.094], [9.008, 6.508, 21.509], [3.758, 6.46, 23.465], [5.506, 2.505, 23.093], [5.504, 1.256, 21.507], [0.256, 1.21, 23.46], [1.486, 1.685, 19.504], [7.255, 8.902, 23.518], [5.1, 0.583, 18.105], [5.504, 6.504, 21.51], [9.197, 5.083, 17.572], [9.007, 2.505, 23.093], [2.006, 7.758, 23.097], [0.295, 4.933, 15.315], [7.414, 5.41, 19.95], [0.257, 5.096, 21.994], [5.508, 9.227, 21.701], [3.757, 5.094, 21.992], [7.257, 1.209, 23.464], [8.098, 9.869, 17.82], [7.257, 5.092, 21.992], [2.005, 6.508, 21.512], [2.007, 2.505, 23.089], [7.258, 10.343, 21.99], [3.756, 3.651, 23.517], [1.808, 8.017, 19.04], [5.76, 3.538, 18.63], [3.831, 3.311, 11.528], [5.153, 4.406, 12.38], [7.047, 6.276, 14.162], [8.223, 6.068, 15.33], [2.1, 9.256, 19.979], [6.337, 8.866, 17.291], [9.994, 0.085, 17.181], [0.709, 8.401, 13.602], [4.762, 4.275, 14.547], [0.049, 5.573, 16.867], [9.532, 5.476, 13.855], [2.248, 7.591, 14.224], [1.991, 10.38, 15.315], [6.505, 9.421, 14.571], [2.758, 4.404, 14.576], [8.911, 9.64, 12.822], [5.939, 3.384, 17.112], [6.22, 1.728, 19.336], [9.076, 1.529, 13.502], [3.543, 6.469, 16.809], [9.065, 6.48, 19.497], [7.647, 5.169, 13.07]]}, "structure_after_r2SCAN": {"cell_angstrom": [10.5, 10.5, 29.0], "elements": "Si O O O O Si Si O O O Si O Si O O Si Si O Si Si O O O O O O O Si O O Si O O O O O O O Si O Si Si O O Si O Si O O O O Si O O O O Si O O O Si O O Si O O Si O O Si Si Si O O O O Hf O O Hf Hf O O O O O Hf O O O O O Hf O O O Hf O O O O O O Hf O O Hf Hf Hf O O O O O Hf O O Hf Hf Hf O O Hf O O Hf O O O O Hf Hf O O Hf O Hf O Hf Hf O Hf Hf O O O Mg O Be O Be O O Be Mg Be Mg O Be Mg O O Be Mg O O Mg O", "tags": "111110100100100011010101010011010011110010011010100100100001111001011011112111211211121112121122212211112122121221111112222221212122112222122222111111111111111111111111", "positions_angstrom": [[8.542, 0.501, 12.429], [7.47, 7.704, 13.519], [2.7, 8.353, 10.061], [0.801, 7.004, 16.462], [6.704, 2.793, 13.691], [1.683, 9.349, 6.204], [9.25, 6.71, 9.938], [3.358, 4.165, 8.8], [4.925, 0.256, 5.962], [8.621, 7.746, 11.022], [9.61, 0.079, 6.389], [5.833, 0.377, 8.429], [3.196, 0.724, 12.73], [0.012, 7.313, 9.081], [5.95, 8.423, 5.633], [5.747, 9.278, 8.699], [8.612, 2.379, 10.242], [3.237, 10.368, 11.399], [7.364, 8.308, 6.477], [5.976, 1.342, 13.699], [2.105, 6.207, 8.048], [0.41, 4.048, 12.72], [8.967, 1.576, 6.211], [4.926, 8.298, 14.808], [4.511, 8.769, 7.753], [5.408, 8.627, 10.138], [7.072, 8.589, 8.06], [4.584, 9.181, 6.159], [7.488, 3.212, 11.096], [2.41, 1.401, 15.262], [1.116, 0.447, 8.51], [3.243, 9.965, 13.857], [8.209, 4.13, 6.901], [3.106, 8.949, 5.481], [6.866, 5.764, 17.324], [0.86, 9.465, 14.77], [8.62, 0.886, 10.886], [4.591, 1.599, 12.851], [8.014, 2.541, 7.133], [8.266, 6.064, 8.801], [8.087, 5.073, 16.506], [0.682, 6.831, 7.676], [0.907, 7.991, 6.598], [1.229, 8.902, 12.199], [4.103, 7.781, 10.638], [1.533, 2.036, 8.495], [8.818, 7.974, 12.641], [8.243, 2.182, 8.705], [1.679, 4.874, 10.526], [2.145, 10.183, 7.516], [6.48, 2.259, 6.725], [1.945, 9.484, 10.938], [10.131, 0.107, 7.946], [10.202, 5.732, 7.02], [5.601, 0.532, 15.019], [7.892, 6.78, 6.308], [8.597, 5.654, 7.251], [3.987, 2.076, 7.535], [8.492, 9.428, 6.069], [9.742, 5.53, 10.92], [0.269, 4.312, 11.132], [3.927, 6.243, 10.133], [10.085, 3.045, 10.389], [5.31, 1.259, 7.166], [0.48, 10.253, 5.51], [3.573, 2.095, 10.153], [3.064, 2.584, 8.733], [1.024, 10.394, 10.007], [4.221, 7.878, 12.266], [2.675, 5.5, 9.368], [3.73, 8.349, 13.72], [6.857, 3.915, 12.417], [2.092, 1.894, 12.742], [10.364, 2.209, 15.704], [2.342, 8.97, 21.503], [6.959, 0.3, 12.901], [9.907, 0.272, 15.02], [2.693, 9.781, 16.654], [9.341, 8.97, 21.501], [5.504, 7.046, 16.395], [0.983, 8.759, 17.412], [4.093, 8.644, 23.315], [5.887, 5.796, 14.855], [5.017, 2.903, 16.048], [1.174, 10.044, 19.453], [2.338, 0.998, 21.301], [1.371, 2.995, 14.347], [1.711, 4.858, 17.298], [3.965, 4.877, 19.689], [5.842, 3.718, 21.501], [8.172, 1.306, 18.04], [9.342, 3.722, 21.505], [5.915, 5.263, 19.146], [5.228, 7.174, 18.631], [4.091, 0.951, 23.256], [0.59, 6.203, 23.266], [4.093, 10.083, 21.785], [0.62, 5.281, 19.704], [7.592, 6.202, 23.261], [2.343, 3.722, 21.5], [8.261, 9.943, 15.583], [7.344, 9.834, 19.549], [3.842, 9.716, 19.747], [5.574, 9.127, 18.925], [0.594, 3.392, 23.314], [9.554, 8.165, 18.253], [5.841, 7.498, 22.891], [0.591, 10.085, 21.786], [4.089, 1.171, 16.581], [7.59, 3.392, 23.316], [10.758, 2.505, 18.875], [0.591, 8.646, 23.314], [9.339, 0.998, 21.304], [3.126, 1.937, 18.125], [2.334, 5.802, 18.958], [7.695, 3.493, 16.408], [10.115, 7.259, 13.323], [9.466, 2.631, 17.436], [2.303, 5.864, 15.485], [9.341, 7.498, 22.892], [9.343, 6.249, 21.307], [4.093, 6.202, 23.263], [5.841, 2.246, 22.891], [5.839, 0.997, 21.305], [0.591, 0.952, 23.258], [1.781, 1.456, 19.342], [7.59, 8.643, 23.316], [5.394, 0.396, 17.93], [5.839, 6.245, 21.308], [9.457, 4.921, 17.437], [9.342, 2.247, 22.89], [2.341, 7.499, 22.895], [0.51, 4.798, 15.168], [7.749, 5.148, 19.752], [0.592, 4.837, 21.792], [5.843, 8.968, 21.499], [4.093, 4.836, 21.79], [7.592, 0.951, 23.262], [8.392, 9.71, 17.682], [7.592, 4.834, 21.789], [2.34, 6.249, 21.31], [2.342, 2.247, 22.887], [7.593, 10.085, 21.788], [4.091, 3.393, 23.315], [2.118, 7.804, 18.854], [6.044, 3.338, 18.469], [3.899, 3.232, 11.559], [5.292, 4.299, 12.33], [7.24, 6.165, 14.078], [8.434, 5.912, 15.216], [2.418, 9.025, 19.793], [6.616, 8.674, 17.086], [10.275, -0.062, 17.07], [0.911, 8.269, 13.552], [4.97, 4.121, 14.455], [0.315, 5.384, 16.718], [9.713, 5.358, 13.753], [2.43, 7.454, 14.145], [2.226, 10.255, 15.224], [6.686, 9.313, 14.61], [2.973, 4.232, 14.423], [9.153, 9.565, 12.838], [6.212, 3.191, 16.955], [6.479, 1.547, 19.18], [9.354, 1.46, 13.424], [3.747, 6.291, 16.742], [9.404, 6.235, 19.303], [7.792, 5.093, 12.964]]}, "run_times": ["melt and quench of 2 cells with the learned potential PET-MAD, 64 runs (168 atoms): 2,767 to 6,503 s each on 4 vCPUs (AMD EPYC, Intel Xeon).", "r²SCAN relaxation, 128 runs (168 atoms): 121 to 727 s each on 16 vCPUs (AMD EPYC, Intel Xeon).", "HSE06 single point, 4 runs (168 atoms): 395 to 955 s each on 16 vCPUs (AMD EPYC, Intel Xeon)."]}